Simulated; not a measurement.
{"formula": "La2CdO2Se2", "space_group": "P4_2/nmc", "property": "refractive index and optical absorption", "method": {"name": "r²SCAN by independent particles, moved to HSE06's gap, without excitons, local fields, phonons or spin–orbit coupling", "program": "dft", "known_error": "In our tests on 54 crystals with direct gaps over 1.2 eV, it missed the refractive index measured below the gap by 3% on average, while Abbe numbers were about a quarter too high, and absorption near the edge was often only half the measured."}, "notes": ["r²SCAN misplaces the f levels of La, so the transitions from or to them are unreliable.", "The onsets share the error of HSE06's gap. In our tests on 150 semiconductors to which it gave 1 to 4 eV, HSE06 missed the measured gap by 0.3 eV on average, and was up to about 1 eV too narrow in ionic ones.", "The remaining notes are on the crystal's structure and ground state.", "The gap in r²SCAN is typically 20 to 30% too narrow, by our tests."], "caution": "Some of these results are doubtful; see the notes after them.", "structure": {"origin_choice": 2, "cell": {"a": 4.079, "c": 18.747}, "sites": [["La", "4d", 0.25, 0.25, 0.0654], ["Cd", "2a", 0.75, 0.25, 0.75], ["O", "4c", 0.75, 0.25, 0.5011], ["Se", "4d", 0.25, 0.25, 0.3422]], "relaxed_in": "r²SCAN", "starting_structure": "a calculated one from the Materials Project"}, "values": {"refractive_index_at_long_wavelengths": 2.39, "electronic_permittivity": 5.7, "refractive_index_at_589_nm": 2.52, "refractive_index_at_589_nm_by_polarisation": {"across c": 2.54, "along c": 2.49}, "birefringence_at_long_wavelengths": 0.031, "birefringence_at_589_nm": 0.046, "abbe_number": 13, "onset_of_direct_absorption_at_1_per_μm_eV": 3.08, "onset_above_band_gap_eV": 0.05, "onset_of_direct_absorption_at_10_per_μm_eV": 3.7, "direct_absorption_at_589_nm_per_μm": 0, "efficiency_of_an_ideal_solar_cell_0.5_μm_thick_by_direct_absorption_percent": 3.6}, "ground_state": {"method": "r²SCAN", "program": "dft", "energy_above_hull_meV_per_atom": 0, "magnetic_order": "none"}, "notes_on_the_results": {"notes": ["Every transition is moved up by 0.46 eV, which makes the least direct gap 3.03 eV, as in HSE06. That is also its band gap.", "The transition across r²SCAN's least direct gap, at Γ, is allowed: its Kane energy 2|p|²/m is 3.32 eV, as a mean over polarisations (5.0 across c and 0.00 along c). That is summed over the 2 transitions within about 0.03 eV of the lowest.", "Some polarisation reaches 1 per μm at 3.05 eV, and at 3.48 eV all of them do, a spread of 0.42 eV. By axis, it is first reached at 3.05 eV across c and 3.48 eV along c.", "Up to 10 eV, the mean ε₂, smoothed by 0.1 eV, has peaks of 9.3 at 5.0 eV and 6.7 at 7.4 eV.", "Sunlight (AM1.5G) offers 1.7 mA/cm² above the band gap of 3.03 eV, of which a film 500 nm thick on a mirror, with no reflection at its front, absorbs 1.4. With only the radiative loss of a perfect absorber with that gap, a film's efficiency would be 3.6%.", "Spin–orbit coupling, which is left out, narrows the least direct gap by 0.14 eV, and may move the onsets by as much."]}, "run_times": {"this_property": ["HSE06 single point with band energies (14 atoms, 36 k-points, bands at 3 k-points): 26 s on 16 vCPUs (AMD EPYC).", "r²SCAN single point with independent-particle optics (14 atoms, 50 k-points, 193 bands, k·p interpolation between the k-points): 88 s on 4 vCPUs (Intel Xeon).", "r²SCAN single point with independent-particle optics (14 atoms, 50 k-points, 1 k-point for the optics, 75 empty bands): 19 s on 4 vCPUs (AMD EPYC).", "Together these used 14 vCPU-minutes."]}}